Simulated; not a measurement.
{"formula": "PbPo", "space_group": "Fm-3m", "property": "quasiparticle band gap", "method": {"name": "G₀W₀ from r²SCAN, without phonons or spin–orbit coupling", "program": "dft", "known_error": "In our tests on nine simple compounds of Tl, Pb or Bi, G₀W₀ from r²SCAN was 0.7 eV too wide on average without spin–orbit coupling."}, "notes": ["Spin–orbit coupling on Pb and Po can narrow the gap by tenths of an eV or more where their p or d states form a band edge, above all a degenerate one.", "The DFT code gives the quasiparticle levels, and our own scripts extrapolate them in plane waves and k-points and interpolate them onto a denser mesh of k-points.", "The remaining notes are on the crystal's structure and ground state.", "Rough estimates, from structures that learned potentials relaxed, put some other structures of this formula higher, and DFT didn't calculate them.", "Nearly all the compounds of Po from which the hull is built are copies of like elements' compounds, so a missing competing phase is likelier than usual."], "structure": {"cell": {"a": 6.618}, "sites": [["Pb", "4a", 0, 0, 0], ["Po", "4b", 0.5, 0.5, 0.5]], "relaxed_in": "r²SCAN+rVV10", "starting_structure": "a measured one from the Crystallography Open Database"}, "values": {"band_gap_eV": 0.71, "gap_type": "direct", "valence_top_at": "L", "conduction_bottom_at": "L", "least_direct_gap_eV": 0.71, "numerical_error_eV": 0.06, "quasiparticle_weight_at_valence_top": 0.77, "quasiparticle_weight_at_conduction_bottom": 0.78, "gap_between_the_same_states_in_r²SCAN_eV": 0.59, "gap_between_the_same_states_with_bare_exchange_eV": 3.9, "band_gap_with_spin_orbit_eV": null}, "ground_state": {"method": "r²SCAN+rVV10", "program": "dft", "energy_above_hull_meV_per_atom": 0, "band_gap_eV": 0.57, "band_gap_with_spin_orbit_eV": 0.0, "magnetic_order": "none"}, "notes_on_the_results": {"notes": ["G₀W₀ starts from r²SCAN without rVV10, whose gap on this structure is 0.59 eV.", "On 216 k-points, with the screening and the empty bands cut off at 100 eV, G₀W₀'s gap is an unconverged 0.61 eV. Extrapolating the mesh, from 64 and 216 points, changes that by +0.02 eV. Extrapolating the basis, by runs with harder PAW files and cutoffs of up to 400 eV on a coarser mesh, and by a remainder that is fitted to higher cutoffs in small cells, changes it by +0.08 eV. The numerical error is about ±0.06 eV, mostly from the basis.", "The gap with spin–orbit coupling isn't given as a value. The coupling leaves r²SCAN with little or no gap. Adding its shifts all the same would leave 0.09 eV, which may be far out."]}, "run_times": {"this_property": ["G₀W₀@r²SCAN quasiparticle energies with their ground state, 6 runs (2 atoms): from 6 s (2×2×2 k-mesh, 184 bands, 100 eV screening cutoff) to 31 s (2×2×2 k-mesh, 1,339 bands, 400 eV screening cutoff) on 4 vCPUs (Intel Xeon), summing to 84 s.", "r²SCAN+rVV10 single point with band energies, 2 runs (2 atoms, 7×7×7 k-mesh): 3 s (bands at 13 k-points) and 4 s (bands at 2 k-points) on 4 vCPUs.", "r²SCAN single point, 2 runs (2 atoms): 2 s (5×5×5 k-mesh) and 2 s (8×8×8 k-mesh) on 4 vCPUs (AMD EPYC).", "r²SCAN single point with band energies, 3 runs (2 atoms, 7×7×7 k-mesh): from 2 s (bands at 15 k-points) to 3 s (bands at 72 k-points) on 4 vCPUs, summing to 7 s.", "r²SCAN+SOC single point with band energies (2 atoms, 6×6×6 k-mesh, with a search for the band edges over many further k-points): 31 s on 4 vCPUs (AMD EPYC).", "Together these used 8.9 vCPU-minutes."]}}